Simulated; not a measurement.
{"formula": "BaYNiTe3", "space_group": "C2/m", "property": "magnetic ground state among collinear orders", "method": {"name": "r²SCAN+rVV10", "program": "dft", "known_error": "On metals of V to Ni other than oxides and halides in our tests, it told rightly whether a magnet has a net moment or is an antiferromagnet in 82 of 96, made strong magnets' net moments 14% too large on average, and gave moments to 13 of 22 that have no magnetic order. Its competing phases and elements may have used any of our builds. Put on one zero, their energies agreed within 0.13 meV per atom in nine of ten, but about one magnetic run in fifty ended in another state."}, "notes": ["The moments are spins alone, and a site's is that within a sphere whose radius is about 0.4 of its atom's shortest bond.", "A label such as Y1 counts that element's sites, in the structure's order.", "The values with spin–orbit coupling rest on a further run, with no atom moved and the spins started along c. All the others leave it out.", "Plain r²SCAN's moments in the antiferromagnetic metals that we tested were about right where the measured ones are large, but 1 to 2 μB too high where those are about 2 μB or less. Plain r²SCAN also gives moments, small or large, to many metals that have no magnetic order."], "caution": "Some of these results are doubtful; see the notes after them.", "structure": {"cell": {"a": 14.753, "b": 4.386, "c": 11.304, "beta": 91.44}, "sites": [["Ba", "4i", 0.2526, 0, 0.2543], ["Y", "2a", 0, 0, 0], ["Y", "2c", 0, 0, 0.5], ["Ni", "4i", 0.4699, 0, 0.7597], ["Te", "4i", 0.0676, 0, 0.7514], ["Te", "4i", 0.3616, 0, 0.9367], ["Te", "4i", 0.3648, 0, 0.5661]], "relaxed_in": "r²SCAN+rVV10", "starting_structure": "a calculated one from the Alexandria database"}, "values": {"magnetic_order": "antiferromagnetic", "kind_of_order_is_decided_in_this_method": true, "net_moment_μB_per_formula_unit": 0.0, "site_moments_μB": {"Y1": [0.03, -0.03], "Ni": [0.83, -0.83]}, "with_spin_orbit": {"sizes_of_spin_moments_μB": {"Ni": 0.81}}, "without_it_on_the_same_k_points": {"sizes_of_spin_moments_μB": {"Ni": 0.83}}, "list_of_orders_from_another_structure_or_filling": [{"order": "the ground state's order (spins opposed in none of the Ni–Ni pairs at 4.40 Å, half at 5.67 Å and none at 7.73 Å)", "energy_meV_per_magnetic_atom": -10.9}, {"order": "spins opposed in none of the Ni–Ni pairs at 4.40 Å, half at 5.67 Å and all at 7.73 Å", "energy_meV_per_magnetic_atom": -8.1}, {"order": "parallel spins", "energy_meV_per_magnetic_atom": 0}, {"order": "spins opposed in none of the Ni–Ni pairs at 4.40 Å, none at 5.67 Å and all at 7.73 Å", "energy_meV_per_magnetic_atom": 0.6}, {"order": "spins opposed in all of the Ni–Ni pairs at 4.40 Å, half at 5.67 Å and half at 7.73 Å", "energy_meV_per_magnetic_atom": 28}]}, "ground_state": {"method": "r²SCAN+rVV10", "program": "dft", "energy_above_hull_meV_per_atom": 79}, "notes_on_the_results": {"notes": ["By their coarse meshes of k-points, the list's energies can be several meV off.", "The runs in the list of orders had another structure, spin state or filling of the orbitals than the ground state, so their energies don't measure the coupling of its spins.", "The crystal's relaxation began in space group Cmcm with 12 atoms in the primitive cell, and didn't keep that symmetry.", "Spins are parallel out to 5.48 Å, and opposed in all of the Ni–Ni pairs at 5.96 Å and in none at 7.02 Å. The spins form (001) layers 5.4 to 5.9 Å apart, two up and two down.", "This is the lowest state found from ten collinear starts. The list's distances and energies, per Ni, are from rougher runs with fewer k-points, on the structure to which parallel spins first relaxed. With the two compared states relaxed and with the full k-points, this state lies 5.2 meV per Ni below parallel spins. The list leaves out further states, from +37 up.", "Parallel spins gain 25 meV per Ni by a distortion that changes the crystal's symmetry, to which an opposed order led, and the comparison allows for that."]}}